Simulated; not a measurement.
{"series": "Displacing an atom X, bonded to 4 A, in crystals AX of the wurtzite structure, with the kick's direction fixed (about 3° off [0 0 0 −1], 3° from pointing at a bonded neighbour)", "what_changes": "the crystal", "about": "These values are gathered from the members' own records, and the series may have further members that aren't given here. A pair of members is compared in the methods that have both. The methods disagree on it if two put it in opposite orders, each by more than any stated margin, and it's otherwise too close to tell if one is within that margin. Signs are counted likewise. A percentage is null where the mean size is within the margin. Agreement between methods doesn't show that they're right.", "quantities": [{"quantity": "the threshold displacement energy for any lasting damage, in eV", "methods_and_checks": ["Molecular dynamics in r²SCAN, in VASP, from rest, in cells of about 140 to 200 atoms. The damage may be among any of the crystal's elements, and not only the struck one. In tetrahedral semiconductors this method passed its check against measurements. It sets r²SCAN's least threshold for a vacancy and an interstitial, over 10 to 16 directions, against one study's least threshold for each atom, as measured by irradiation with electrons: Si in Si, 10.4 against 12.9 eV (−19%, Loferski and Rappaport, Phys. Rev. 111, 432 (1958)); Ge in Ge, 9.52 against 14.5 eV (−34%, Loferski and Rappaport, Phys. Rev. 111, 432 (1958)); C in diamond, 31.1 against 35 eV (−11%, Phys. Rev. B 14, 3690 (1976)); C in SiC (3C), 18 against 21 eV (−14%, Limoge, C. R. Physique 9, 370 (2008)); As in GaAs, 10.4 against 10 eV (+4%, Barry et al., IEEE Trans. Nucl. Sci. 37, 1726 (1990)); P in InP, 10.4 against 8 eV (+30%, Massarani and Bourgoin, Phys. Rev. B 34, 2470 (1986)); Ga in GaN, 23.7 against 19 eV (+25%, IEEE Trans. Nucl. Sci. (2002)). The median error is 19%, against a pass mark of 25%. Of the 13 pairs whose measured values differ by a factor of 1.5 or more, 11 are in the right order, against a mark of 80%, and the error in their log ratios is 32% of those ratios' size, against a mark of 50%. Our rule for an empty site was changed after InP's first results had been seen. That is 7 of the 14 atoms that were planned, and the rest were left out for their cost and their little use in chips. Indium in InP wasn't among them, as its two measurements disagree (3 to 4 eV, and 6.7), but our 10.4 eV is at least 55% over both, and with 6.7 the pairs' order would just miss its mark. Our damage may be among any element and has to last only a picosecond or less, whereas a measurement is put down to one element, and sees only defects that last far longer."], "members": [{"member": "N in AlN", "note": "The site that is emptied is one of Al.", "r²SCAN": 112.0}, {"member": "N in GaN", "note": "At 67.5 eV a Ga–N distance fell to 0.93 Å, where these PAW files put two free atoms' energy 2.1 eV (3% of the kick) over that with all electrons. At 74.0 eV a Ga–N distance fell to 0.92 Å, where these PAW files put two free atoms' energy 2.4 eV (3% of the kick) over that with all electrons.", "r²SCAN": 70.8}]}, {"quantity": "the threshold displacement energy for a vacancy and an interstitial, in eV", "methods_and_checks": ["Molecular dynamics in r²SCAN, in VASP, from rest, in cells of about 140 to 200 atoms. The damage may be among any of the crystal's elements, and not only the struck one. In tetrahedral semiconductors this method passed its check against measurements. It sets r²SCAN's least threshold for a vacancy and an interstitial, over 10 to 16 directions, against one study's least threshold for each atom, as measured by irradiation with electrons: Si in Si, 10.4 against 12.9 eV (−19%, Loferski and Rappaport, Phys. Rev. 111, 432 (1958)); Ge in Ge, 9.52 against 14.5 eV (−34%, Loferski and Rappaport, Phys. Rev. 111, 432 (1958)); C in diamond, 31.1 against 35 eV (−11%, Phys. Rev. B 14, 3690 (1976)); C in SiC (3C), 18 against 21 eV (−14%, Limoge, C. R. Physique 9, 370 (2008)); As in GaAs, 10.4 against 10 eV (+4%, Barry et al., IEEE Trans. Nucl. Sci. 37, 1726 (1990)); P in InP, 10.4 against 8 eV (+30%, Massarani and Bourgoin, Phys. Rev. B 34, 2470 (1986)); Ga in GaN, 23.7 against 19 eV (+25%, IEEE Trans. Nucl. Sci. (2002)). The median error is 19%, against a pass mark of 25%. Of the 13 pairs whose measured values differ by a factor of 1.5 or more, 11 are in the right order, against a mark of 80%, and the error in their log ratios is 32% of those ratios' size, against a mark of 50%. Our rule for an empty site was changed after InP's first results had been seen. That is 7 of the 14 atoms that were planned, and the rest were left out for their cost and their little use in chips. Indium in InP wasn't among them, as its two measurements disagree (3 to 4 eV, and 6.7), but our 10.4 eV is at least 55% over both, and with 6.7 the pairs' order would just miss its mark. Our damage may be among any element and has to last only a picosecond or less, whereas a measurement is put down to one element, and sees only defects that last far longer."], "members": [{"member": "N in AlN", "note": "The site that is emptied is one of Al.", "r²SCAN": 112.0}, {"member": "N in GaN", "note": "At 67.5 eV a Ga–N distance fell to 0.93 Å, where these PAW files put two free atoms' energy 2.1 eV (3% of the kick) over that with all electrons. At 74.0 eV a Ga–N distance fell to 0.92 Å, where these PAW files put two free atoms' energy 2.4 eV (3% of the kick) over that with all electrons.", "r²SCAN": 70.8}]}, {"quantity": "the energy stored in the relaxed damage that the weakest damaging kick leaves, in eV", "methods_and_checks": ["Single points in VASP, without spin, on the damage that r²SCAN's molecular dynamics left, relaxed in r²SCAN. The members' damage may be of different kinds. These energies haven't been checked against measurements."], "members": [{"member": "N in AlN", "note": "The site that is emptied is one of Al.", "r²SCAN": 11.99, "PBEsol": 11.41, "RPBE": 11.7, "HSE06": 11.88}, {"member": "N in GaN", "note": "At 67.5 eV a Ga–N distance fell to 0.93 Å, where these PAW files put two free atoms' energy 2.1 eV (3% of the kick) over that with all electrons. At 74.0 eV a Ga–N distance fell to 0.92 Å, where these PAW files put two free atoms' energy 2.4 eV (3% of the kick) over that with all electrons.", "r²SCAN": 8.16, "PBEsol": 7.39, "RPBE": 7.71, "HSE06": 8.02}], "agreement": {"margin": 0.2, "all methods": {"on_each_member's_sign": {"agree": 2, "disagree": 0}, "on_each_pair's_order": {"agree": 1, "disagree": 0}}, "PBEsol against r²SCAN": {"on_each_member's_sign": {"agree": 2, "disagree": 0}, "on_each_pair's_order": {"agree": 1, "disagree": 0}, "mean_difference": -0.675, "mean_absolute_difference_as_percent_of_the_mean_size": 6.7, "mean_absolute_difference_in_changes_between_members_as_percent_of_their_mean_size": 5.0}, "RPBE against r²SCAN": {"on_each_member's_sign": {"agree": 2, "disagree": 0}, "on_each_pair's_order": {"agree": 1, "disagree": 0}, "mean_difference": -0.37, "mean_absolute_difference_as_percent_of_the_mean_size": 3.7, "mean_absolute_difference_in_changes_between_members_as_percent_of_their_mean_size": 4.2}, "HSE06 against r²SCAN": {"on_each_member's_sign": {"agree": 2, "disagree": 0}, "on_each_pair's_order": {"agree": 1, "disagree": 0}, "mean_difference": -0.125, "mean_absolute_difference_as_percent_of_the_mean_size": 1.2, "mean_absolute_difference_in_changes_between_members_as_percent_of_their_mean_size": 0.8}}}]}